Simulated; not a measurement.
{"formula": "ZnVO3F", "space_group": "P2_1/m", "property": "lattice thermal conductivity", "of": {"temperature_K": 300}, "method": {"name": "the phonons' Boltzmann equation with three-phonon, four-phonon and isotope scattering, and wave-like tunnelling between branches, on forces from r²SCAN", "program": "The DFT code, phono3py 4.13 and FourPhonon 1.3, with our own scripts for the force constants", "known_error": "In our test of r²SCAN near 300 K on 7 crystals with such strongly damped phonons, it was typically a factor of 1.4 from the measured value, and mostly too low."}, "notes": ["The crystal is taken as perfectly ordered, and any mixing of its elements on one kind of site, as in a solid solution, would usually lower the conductivity, and greatly if their masses differ widely.", "The conductivity is a mean over directions, for the perfect lattice as it is at 0 K, whether or not that survives to this temperature.", "The force constants were fitted to the forces in 118 randomly displaced supercells, with Born charges found by perturbation theory with r²SCAN.", "The strongest bonds set the cubic forces' share, which says little of a loosely held atom.", "The carriers' medians are weighted by the heat that each mode carries, and that of the free path needn't be the product of the other two. These medians follow whichever modes still carry the heat, so more scattering can raise them.", "Branches are counted from the lowest at each wavevector.", "The phonons' mesh has 735 wavevectors, and a listed mode's share of the heat is that of all its equivalent wavevectors together. The modes nearest Γ also stand for the longer waves that the mesh misses, so their shares, and those of the lowest frequencies, depend on the mesh. The four-phonon rates are sampled at random, so the lifetime and share of a mode that is scattered mostly that way can be far off.", "Tunnelling between branches is in the conductivity, and is left out of the shares of the heat and of the medians.", "Wavevectors q are in the reciprocal axes of the conventional cell.", "The remaining notes are on the crystal's structure and ground state.", "In our tests on thirteen oxides of pentavalent V, the gap in r²SCAN was from 13% narrower than the measured one to 30% wider, and more often wider."], "caution": "Some of these results are doubtful; see the notes after them.", "structure": {"cell": {"a": 6.295, "b": 3.408, "c": 6.534, "beta": 111.3}, "sites": [["Zn", "2e", 0.1566, 0.25, 0.2056], ["V", "2e", 0.3214, 0.25, 0.7804], ["O", "2e", 0.0958, 0.25, 0.8798], ["O", "2e", 0.1893, 0.25, 0.5165], ["O", "2e", 0.5835, 0.25, 0.147], ["F", "2e", 0.6437, 0.25, 0.7385]], "relaxed_in": "r²SCAN", "starting_structure": "a calculated one from the Open Quantum Materials Database"}, "values": {"conductivity_W_per_m_K": 2.4, "conductivity_by_axis_W_per_m_K": {"a": 2.0, "b": 2.8, "c": 2.5}, "principal_conductivities_W_per_m_K": [1.7, 2.5, 2.8], "isotopically_pure_conductivity_W_per_m_K": 2.4, "conductivity_in_100_nm_grains_W_per_m_K": 2.2, "conductivity_by_axis_within_one_100_nm_grain_W_per_m_K": {"a": 1.8, "b": 2.7, "c": 2.2}, "frequency_below_which_heat_is_carried_in_100_nm_grains_cm-1": {"50%": 155, "90%": 653}, "percent_of_heat_by_the_lowest_three_branches_in_100_nm_grains": 37, "lattice_thermal_diffusivity_mm2_per_s": 0.81, "isochoric_heat_capacity_MJ_per_m3_K": 2.92, "heat_carriers": {"median_free_path_nm": 1.6, "median_speed_km_per_s": 3.0, "median_lifetime_ps": 0.59, "percent_of_heat_capacity_that_carries_half_the_heat": 4.1}, "frequency_below_which_heat_is_carried_cm-1": {"50%": 125, "90%": 609}, "percent_of_heat_by_frequency_cm-1": {"0 to 100": 44, "100 to 200": 19, "200 to 300": 10, "300 to 400": 9, "400 to 500": 5, "500 to 600": 2, "600 to 700": 3, "700 to 800": 4, "over 800": 3}, "percent_of_heat_by_branch": {"1": 11, "2": 19, "3": 13, "4": 3, "5": 3, "6": 3, "7 to 36": 48}, "modes_that_carry_the_most_heat": [{"branch": 2, "at": "q = (0, 0, 1/7)", "equivalent_wavevectors": 2, "frequency_cm-1": 26, "speed_km_per_s": 3.1, "lifetime_ps": 34, "percent_of_heat": 3.3}, {"branch": 1, "at": "q = (0, 0, 1/7)", "equivalent_wavevectors": 2, "frequency_cm-1": 20, "speed_km_per_s": 3.5, "lifetime_ps": 22, "percent_of_heat": 2.8}, {"branch": 3, "at": "q = (1/7, 0, −1/7)", "equivalent_wavevectors": 2, "frequency_cm-1": 58, "speed_km_per_s": 6.6, "lifetime_ps": 6.0, "percent_of_heat": 2.7}, {"branch": 3, "at": "q = (0, 0, 1/7)", "equivalent_wavevectors": 2, "frequency_cm-1": 51, "speed_km_per_s": 6.7, "lifetime_ps": 5.2, "percent_of_heat": 2.3}, {"branch": 2, "at": "q = (0, 1/15, 0)", "equivalent_wavevectors": 2, "frequency_cm-1": 22, "speed_km_per_s": 3.3, "lifetime_ps": 23, "percent_of_heat": 2.1}, {"branch": 3, "at": "q = (1/7, 0, 0)", "equivalent_wavevectors": 2, "frequency_cm-1": 48, "speed_km_per_s": 5.8, "lifetime_ps": 5.9, "percent_of_heat": 2.0}, {"branch": 2, "at": "q = (1/7, 1/15, 0)", "equivalent_wavevectors": 4, "frequency_cm-1": 36, "speed_km_per_s": 3.3, "lifetime_ps": 8.2, "percent_of_heat": 1.5}, {"branch": 2, "at": "q = (1/7, 0, 0)", "equivalent_wavevectors": 2, "frequency_cm-1": 21, "speed_km_per_s": 2.7, "lifetime_ps": 17, "percent_of_heat": 1.3}], "heat_capacity_weighted_anharmonic_linewidth_percent_of_frequency": 7.9, "cubic_forces_at_classical_thermal_displacements_percent_of_harmonic": 15, "four_phonon_percent_of_heat_carrying_phonons_scattering": 19, "tunnelling_percent_of_conductivity": 32}, "ground_state": {"method": "r²SCAN", "program": "dft", "energy_above_hull_meV_per_atom": 16, "magnetic_order": "none"}, "notes_on_the_results": {"notes": ["The direction of the lowest principal value lies 15° from the normal to b and c.", "The conductivity would be 19% higher without four-phonon scattering, and unchanged in the relaxation-time approximation.", "Our own correction for the longest sound waves, which phono3py's mesh samples poorly, gives 7% of the conductivity.", "The grains' walls are taken to scatter every phonon. The conductivity in grains includes 0.75 W/(m K) of tunnelling, which was calculated again with the walls' scattering added to the modes' widths. The values by axis within one grain include tunnelling.", "Tunnelling isn't calculated again for the mean values without four-phonon scattering and with one isotope of each element, but is held at 0.75 W/(m K).", "By the fitted force constants, the lowest optical mode at Γ is 94 cm⁻¹, moving the atoms mostly along b, with 91% of its kinetic energy on Zn; and the lowest mode of the waves that double the cell, at q = (1/2, 0, 0), is 53 cm⁻¹, moving the atoms mostly along b, with 47% of its kinetic energy on Zn, 21% on V, 18% on O and 14% on F. A mode can be low because its atoms are heavy, so these shares needn't show which atom is held most loosely.", "At 300 K its phonons are strongly damped. Heat then also shifts their frequencies, which is left out, and can change the value by a third or more.", "A separate calculation of its harmonic spectrum, by frozen waves, found no imaginary mode at its own wavevectors.", "The remaining notes are on the crystal's structure and ground state.", "The crystal's relaxation began in space group P-1 with 12 atoms in the primitive cell, and ended within 0.03 Å of the higher symmetry of space group P2_1/m."]}, "run_times": {"this_property": ["Drawing of randomly displaced supercells: 2 s on 4 vCPUs (Intel Xeon).", "r²SCAN single point, 86 runs: from 9 s (36 atoms, 2×2×2 k-mesh) to 20 s (48 atoms, 8 k-points) on 4 vCPUs (AMD EPYC), summing to 21 min.", "r²SCAN single point, 36 runs (60 atoms): from 7 s to 13 s (both of those: 2×2×2 k-mesh) on 16 vCPUs (AMD EPYC), summing to 6.1 min.", "r²SCAN DFPT permittivity and Born charges with their ground state (12 atoms, 112 k-points, further k-points of its own for the field's response): 33 s on 16 vCPUs (AMD EPYC).", "phono3py and FourPhonon, phonon Boltzmann transport with three-phonon scattering and randomly sampled four-phonon processes, after a fit of force constants to given forces (12 atoms, 735 three-phonon q-points): 4.8 min on 16 vCPUs (AMD EPYC).", "Together these used 4.5 vCPU-hours."]}}